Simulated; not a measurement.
{"formula": "Ra2NpO2(PO4)2", "space_group": "C2/m", "property": "Bader charges", "method": {"name": "r²SCAN+U (U = 1 eV on Np), with Bader's analysis of the density", "program": "our DFT code", "known_error": "In our tests on over 100 crystals, our DFT code's and VASP's mean charges of an element differed by 0.01 e in the median, and by about 0.3 e at most, in perchlorates, where our DFT code's match a calculation with all the electrons."}, "notes": ["Sites are numbered by element in the order of the structure's list, and are given only where an element's atoms differ by 0.05 e or more.", "A Bader charge is not an oxidation state: in a salt it's usually smaller, and in an alloy it also counts how the atoms share the space.", "Our own script averages the atoms' charges, and gives any maximum of the density on a bond between two like atoms of a non-metal or metalloid to those atoms.", "The values leave out spin–orbit coupling.", "The remaining notes are on the crystal's structure and ground state.", "Nearly all the compounds of Ra from which the hull is built are copies of like elements' compounds, so a missing competing phase is likelier than usual.", "The ground state's moments on neptunium are the spins alone, without the orbital moments that spin–orbit coupling brings. The real moments on neptunium, and their order, may be quite different, or they may vanish.", "With spin–orbit coupling a gap in r²SCAN+U is usually too narrow, so it needn't be nearer the real one than the gap without.", "r²SCAN+U can choose the wrong magnetic order, or give one to a crystal that really has none."], "caution": "The crystal's structure or ground state is in some doubt; see the notes after the results.", "values": {"mean_charges_e": {"Ra": 1.74, "Np": 2.92, "P": 3.85, "O": -1.41}, "charges_of_unlike_sites_e": {"O1": -0.89, "O2": -1.58, "O3": -1.58, "O4": -1.5}, "mean_basin_volumes_Å3": {"Ra": 28.8, "Np": 14.7, "P": 2.9, "O": 16.5}}, "structure": {"cell": {"a": 12.829, "b": 5.493, "c": 7.197, "beta": 102.46}, "sites": [["Ra", "4i", 0.3365, 0, 0.2926], ["Np", "2a", 0, 0, 0], ["P", "4i", 0.3563, 0, 0.7785], ["O", "4i", 0.0318, 0, 0.7729], ["O", "4i", 0.2478, 0, 0.6415], ["O", "4i", 0.4479, 0, 0.6766], ["O", "8j", 0.1361, 0.2747, 0.0849]], "relaxed_in": "r²SCAN+U (U = 1 eV on Np)", "starting_structure": "a guess, made by putting other elements into another crystal's structure, with its cell estimated from like compounds, by learned potentials and a fit to DFT's volumes"}, "ground_state": {"method": "r²SCAN+U", "program": "our DFT code", "energy_above_hull_meV_per_atom": 0, "magnetic_order": "ferromagnetic", "kind_of_order_is_decided_in_this_method": false}, "notes_on_the_results": {"notes": ["The remaining notes are on the crystal's structure and ground state.", "The magnetic order is undecided, since the lowest states are too close to rank with confidence.", "The gap depends on the order: in r²SCAN+U and on the same k-points, another state, with opposed spins and no net moment, has a gap that is 0.07 eV wider."]}, "run_times": {"this_property": ["Our DFT code, r²SCAN+U single point with Bader charges (15 atoms, 240 k-points, spin-polarised): 56 s on 16 vCPUs (Intel Xeon)."]}}